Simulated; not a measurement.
{"formula": "BaPbMnSe3", "space_group": "Cmcm", "property": "altermagnetism and spin splitting", "method": {"name": "r²SCAN+rVV10", "program": "dft", "known_error": "Its classing of a given order agreed with a second analysis for all 137 antiferromagnets in our tests, so it is as sure as the calculated order and structure."}, "notes": ["In the calculated order, spins are opposed in all of the Mn–Mn pairs at 4.32 Å and in none at 5.79 Å. The real crystal's pattern can be another.", "The values leave out spin–orbit coupling.", "The remaining notes are on the crystal's structure and ground state.", "Without spin–orbit coupling, the gap in r²SCAN+rVV10 of a compound of Pb, Bi or Po can be far wider than the real one, as it is in PbTe and Bi₂Te₃.", "With spin–orbit coupling a gap in r²SCAN+rVV10 is usually too narrow, so it needn't be nearer the real one than the gap without.", "r²SCAN+rVV10 can choose the wrong magnetic order, or give one to a crystal that really has none."], "caution": "The crystal's structure or ground state is in some doubt; see the notes after the results.", "structure": {"cell": {"a": 4.316, "b": 14.176, "c": 11.43}, "sites": [["Ba", "4c", 0, 0.2528, 0.25], ["Pb", "4a", 0, 0, 0], ["Mn", "4c", 0, 0.5337, 0.25], ["Se", "4c", 0, 0.9307, 0.25], ["Se", "8f", 0, 0.358, 0.5761]], "relaxed_in": "r²SCAN+rVV10", "starting_structure": "a calculated one from the Open Quantum Materials Database"}, "values": {"is_altermagnet": false, "largest_spin_moment_within_a_sphere_μB": 4.2}, "ground_state": {"method": "r²SCAN+rVV10", "program": "dft", "energy_above_hull_meV_per_atom": 54, "magnetic_order": "antiferromagnetic"}, "notes_on_the_results": {"notes": ["It isn't an altermagnet, since a translation takes one spin's atoms to the other's, which makes the two spins' bands the same at every k-point. None of the orders that were searched is one.", "The remaining notes are on the crystal's structure and ground state.", "The ground state's band edges weren't searched for again with spin–orbit coupling, so its gap with that may be too wide."]}}